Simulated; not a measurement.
{"property": "local vibrational modes of a defect", "host": "germanium", "formula": "Ge", "defect": "B on a site of Ge paired with Bi on a site of Ge", "symbol": "B_Ge–Bi_Ge", "charge": "0", "space_group_of_the_host": "Fd-3m", "series": ["Local modes of B on a site of Ge paired with another defect, in germanium", "Local modes of B_Ge–Bi_Ge in germanium, by charge", "Local modes of B_Ge–Bi_Ge(0) across hosts"], "method": "Every value is calculated by DFT, and not measured, in the plane-wave PAW program VASP 6.6.1, and is in the meta-GGA r²SCAN unless it's under another method's name. The cell has 64 sites, on the measured lattice (at 298 K, doi:10.1107/S0021889875010965), with a shifted 2×2×2 k-mesh, a cutoff of 500 eV and the PAW files B_GW, Bi_d_GW and Ge_d. Each run began with a rough one in PBEsol. The form and spin that it starts from were the lowest at this charge in HSE06, in a search of many sites, shapes and spins in our DFT code, on an earlier build, in which this charge is stable for some Fermi levels. That leaves out states whose carrier spreads into the host's bands. Such a search misses a lower form in about 4% of cases. r²SCAN relaxed that start, and moved the light atom (B#1) by ±0.02 Å along three axes. The other force constants began as the perfect supercell's in r²SCAN, with guessed springs for new bonds. Those that a local mode needs were then calculated, by further moves along it, until at least 95% of it lay along calculated moves. That analysis is by our own code. To compare methods, r²SCAN, the screened hybrid HSE06 and the GGAs PBEsol and RPBE were each set to relax the defect in a cell of 64 sites with one k-point, and to move it there along the highest of those modes, up to three (only the highest of a degenerate set), allowing for a small change in their shape. All keep that one lattice. Each method's own would change its values. There is no dispersion term, spin–orbit coupling, temperature or zero-point expansion of the lattice.", "lab_check": "For modes of heavier atoms, r²SCAN passed a check against 45 measured lines in semiconductors, with none in an oxide. It found no mode for one. Its harmonic values of the rest were 2.0% off on average and 9% at worst, and its changes between defects in one host were 8% off, with the right sign in 269 of the 270 that were over 3%. HSE06 was about 2% off, and PBEsol and RPBE 3 to 4% too low. Over both H and heavier atoms, 45 isotope shifts were 4.6% off. Most of the measured lines were read in abstracts, reviews and tables, and no mode in a gap of the host's bands was among them.", "known_error": "No larger cell was tried in this host. In silicon, a cell of this size with this k-mesh mostly gave wavenumbers up to 3% lower than one of 216 sites, and another structure for H beside Pt or Ag. Harder PAW files at 950 eV changed 115 defects' modes by 0.5% on average and 7% at most. Moving every atom changed three defects' by at most 0.2%. A mode near a band's edge can count as local in one cell and not in another, and one can be missed if it's weakly localised, above all in a gap, or if it lies mostly on a displaced neighbour. Under 1,000 cm⁻¹ HSE06's values, which come from its forces, are now and then rough. ", "definitions": "A local mode here lies outside the perfect crystal's phonon bands (over 1% above their top, or in a gap and 2.5% clear of them), and has at least 30% of its kinetic energy on the light atoms and their neighbours. The defect's other atoms may have modes of their own, which are given apart, and only where they were calculated and lie over 2% above the bands. The point group is that of the atoms within about 3 Å of the defect, to 0.05 Å. Modes that it makes degenerate are given as one, at their mean, since the cell's shape and its k-points can split them, and can lower the point group too. Wavenumbers are harmonic unless they're called anharmonic, and are for each element's commonest isotope. Whether a mode shows in infrared absorption or Raman scattering isn't calculated. A light atom's force constants and own wavenumbers are with every other atom held, along its three principal axes, and aren't lines of a spectrum. Its quartiles are those of the wavenumbers among which its kinetic energy along that axis is shared once all atoms move. Inside the host's bands these are rough, since they rest mostly on the perfect crystal's force constants, and are no sharp lines. A small v is a vacancy.", "structure_in_r²SCAN": {"shape": "One Bi lies on a 4-fold site of Ge, with 1 B at 2.42 Å and 3 Ge at 2.71 Å. One B lies on a 4-fold site of Ge, with 3 Ge at 2.13 Å and 1 Bi at 2.42 Å. Those two atoms are 2.42 Å apart.", "point_group": "C3v", "atoms_Å": {"B#1": "0.000 0.000 0.000", "Ge#2": "-1.359 -1.163 1.163", "Ge#3": "1.163 1.359 1.163", "Ge#4": "1.163 -1.163 -1.359", "Bi#5": "-1.398 1.398 -1.398"}, "largest_force_left_eV/Å": 0.002}, "electrons_in_r²SCAN": {"net_spin_μB": 0, "least_gap_within_one_spin_at_the_k_point_eV": 0.85, "energies_of_other_net_spins_above_it_unrelaxed_with_64_sites_and_one_k_point_eV": {"2 μB": 0.78}}, "top_of_the_host's_phonon_bands_in_r²SCAN": "297 cm⁻¹, from the force constants of a perfect cell of 216 sites.", "local_modes": [{"r²SCAN_wavenumber_cm⁻¹": 561, "degeneracy": 2, "split_in_this_cell_into_cm⁻¹": [562, 561], "lies": "89% above the host's phonon bands", "shares_of_its_kinetic_energy": {"B#1": 0.93, "Ge#2": 0.02, "Ge#3": 0.02, "Ge#4": 0.02}, "isotopes_in_r²SCAN": [{"change": "¹⁰B in place of ¹¹B at B#1", "wavenumber_cm⁻¹": 587, "shift_cm⁻¹": 25.4}], "by_method_with_64_sites_and_one_k_point_cm⁻¹": {"r²SCAN": 545, "HSE06": 558, "PBEsol": 538, "RPBE": 551}, "methods'_range_as_%_of_their_mean": 3.7}, {"r²SCAN_wavenumber_cm⁻¹": 465, "degeneracy": 1, "lies": "57% above the host's phonon bands", "shares_of_its_kinetic_energy": {"B#1": 0.95}, "moves_for_a_longest_of_1": {"B#1": "0.58 -0.58 0.58"}, "changes_of_bonds_with_those_moves": {"B#1–Ge#4": -0.3, "B#1–Ge#2": -0.3, "B#1–Ge#3": -0.3, "B#1–Bi#5": 1.03}, "direction_of_B#1's_move": "0° from a ⟨111⟩ direction", "isotopes_in_r²SCAN": [{"change": "¹⁰B in place of ¹¹B at B#1", "wavenumber_cm⁻¹": 487, "shift_cm⁻¹": 21.4}], "by_method_with_64_sites_and_one_k_point_cm⁻¹": {"r²SCAN": 472, "HSE06": 486, "PBEsol": 473, "RPBE": 484}, "methods'_range_as_%_of_their_mean": 3.1}], "light_atoms_in_r²SCAN": [{"atom": "B#1", "neighbours_Å": {"Ge#4": 2.133, "Ge#2": 2.133, "Ge#3": 2.133, "Bi#5": 2.421}, "principal_axes": [{"axis": "0.81 0.35 -0.46", "force_constant_eV/Å²": 11.9, "own_wavenumber_cm⁻¹": 543, "quartiles_cm⁻¹": [560, 560, 560]}, {"axis": "-0.07 -0.74 -0.67", "force_constant_eV/Å²": 11.9, "own_wavenumber_cm⁻¹": 543, "quartiles_cm⁻¹": [560, 560, 560]}, {"axis": "0.58 -0.58 0.58", "force_constant_eV/Å²": 8.37, "own_wavenumber_cm⁻¹": 455, "quartiles_cm⁻¹": [470, 470, 470]}]}], "bonds_by_method_with_64_sites_and_one_k_point_Å": {"mean from B#1 to Ge#4, Ge#2 and Ge#3": {"r²SCAN": 2.134, "HSE06": 2.131, "PBEsol": 2.123, "RPBE": 2.121}}, "host_crystal": {"primitive_cell_Å": ["0.0000 2.8289 -2.8289", "-2.8285 -2.8288 0.0000", "0.0000 2.8289 2.8289"], "supercell_matrices": {"64 sites": [[2, 4, 2], [2, 0, 2], [2, 0, -2]]}}, "run_times": ["r²SCAN relaxation, force constants and local modes, in VASP, in the small cell, on a 2×2×2 k-mesh (64 atoms): 2,716 s on 32 vCPUs (AMD EPYC).", "r²SCAN relaxation and displacements, in VASP, in the small cell (64 atoms): 1,686 s on 16 vCPUs (AMD EPYC).", "HSE06 relaxation and displacements, in VASP, in the small cell (64 atoms): 4,712 s on 32 vCPUs (AMD EPYC).", "PBEsol relaxation and displacements, in VASP, in the small cell (64 atoms): 484 s on 16 vCPUs (Intel Xeon).", "RPBE relaxation and displacements, in VASP, in the small cell (64 atoms): 538 s on 16 vCPUs (Intel Xeon).", "r²SCAN single point at another spin, in VASP, in the small cell (64 atoms): 157 s on 32 vCPUs (Intel Xeon)."]}